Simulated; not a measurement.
{"formula": "Ba4Nb2O9", "space_group": "P6_3/m", "property": "point defect", "of": {"defect": "N on O's site", "site": ["O", "12i", 0.1101, 0.3553, 0.6088]}, "method": {"name": "r²SCAN supercell at one k-point, searched from several starting structures in PBEsol, corrected for its size, and set against HSE06's band edges", "program": "VASP 6.6.1, with our DFT code for the band edges and the permittivity, and pydefect 0.10.1 for the correction", "known_error": "Twenty-four acceptors' levels were 0.26 eV from measured ones on average, and mostly too deep; formation energies were 0.5 eV off for Schottky and Frenkel pairs, nearly all in halides, and a like calculation of neutral oxygen vacancies was 0.8 eV off."}, "notes": ["Only the nearest neighbours are listed, so longer bonds may be left out.", "The remaining notes are on the crystal's structure and ground state.", "In a wide-gap oxide of Ti, V, Nb, Ta, Mo or W, the gap in r²SCAN is typically 0 to 15% below the measured edge of absorption, by our tests."], "caution": "Some of these results are doubtful; see the notes after them.", "values": {"stable_charges": null, "transition_levels": null, "formation_energy_with_fermi_level_at_valence_band_top_eV": null, "formation_energy_with_fermi_level_in_mid_gap_eV": null}, "structure": {"cell": {"a": 6.089, "c": 16.547}, "sites": [["Ba", "2a", 0, 0, 0.25], ["Ba", "2b", 0, 0, 0], ["Ba", "4f", "1/3", "2/3", 0.1351], ["Nb", "4f", "1/3", "2/3", 0.6591], ["O", "6h", 0.4733, 0.0431, 0.25], ["O", "12i", 0.1101, 0.3553, 0.6088]], "relaxed_in": "r²SCAN", "starting_structure": "a calculated one from the Materials Project"}, "ground_state": {"method": "r²SCAN", "program": "our DFT code", "energy_above_hull_meV_per_atom": 0, "magnetic_order": "none"}, "notes_on_the_results": {"notes": ["Charges from +3 to −1 were calculated, in a supercell of 90 atoms whose images lie 10.5 Å apart. There, at one mean-value k-point, away from Γ, VASP relaxed 15 defect structures with PBEsol, and then, with r²SCAN, the best at each charge that the defect held. A relaxation stops, often at its first step in the second functional, once it is predicted to gain under 4 meV more in the first or 8 meV in the second, and that gain is counted. One that runs out of steps may have up to 50 meV left. The size correction (after Kumagai and Oba) uses a static permittivity of 13 to 21 by axis. Of two sites it is on the one that is lowest at a charge of −1, by 0.07 eV in PBEsol. Its other charges were started only there, and on another site its levels may differ.", "The band edges are HSE06's, by our DFT code, 5.2 eV apart. Aligned by the mean electrostatic potential, HSE06's valence-band top lies 0.73 eV below r²SCAN's, and its conduction-band bottom 0.36 eV above r²SCAN's, whose gap is 4.07 eV with the supercell's settings. Unless it is said below, a deep level stays put while those edges move, so its depth changes by that edge's shift.", "The defect's levels aren't settled, since at a charge of +3 a run didn't finish or didn't settle.", "The study goes on without counting those runs of the defect, so none of the numbers below is settled. That leaves no calculated state at a charge of +3, though one there may be stable. It may lie far lower, so any formation energy below may be far too high, and any charge beyond those that were calculated is a guess. As the Fermi level rises through the gap, the defect's charge goes from +2 to +1, then −1. (+2/+1) lies 1.85 eV above the valence-band top and 3.31 eV below the conduction-band bottom. (+1/−1) lies 2.16 eV above the valence-band top and 3.00 eV below the conduction-band bottom. It takes more than one electron at once (negative U), and there the charge 0 lies 0.25 eV higher. A missing state could only deepen the acceptor level.", "At a charge of −1, it has 1 Nb at 1.85 Å and 2 Ba at 2.60 to 2.70 Å, where O had 1 Nb at 1.89 Å and 2 Ba at 2.63 to 2.67 Å. At a charge of +1, it has 1 O at 1.52 Å, 1 Nb at 1.96 Å and 1 Ba at 2.59 Å, where O had 1 Nb at 1.89 Å and 2 Ba at 2.63 to 2.67 Å (of which 1 Ba is now 2.97 Å away), and lies 0.8 Å off the site, and one O atom has moved 1.0 Å off its site. At a charge of +2, with one unpaired electron and 85% of the atoms' spin on one N and one O, it has 1 O at 1.36 Å, 1 Nb at 2.07 Å and 1 Ba at 2.70 Å, where O had 1 Nb at 1.89 Å and 2 Ba at 2.63 to 2.67 Å (of which 1 Ba is now 3.44 Å away), and lies 1.2 Å off the site, and one Ba atom has moved 1.2 Å off its site.", "Formation energy, not settled: 1.77 eV with the Fermi level in mid-gap (−1.82 eV at the valence-band top and −0.81 eV at the conduction-band bottom), under the conditions of growth that favour the defect most, with chemical potentials, counted from the elements at 0 K, of −1.03 eV for N and −4.02 eV for O, in equilibrium with N₂ gas at 1000 K and 1 bar and solid Ba₂NbO₃N from OQMD. Where the energy is below zero, the defect would form until it had moved the Fermi level.", "At a charge of 0 the defect can capture an electron from the conduction-band bottom, which frees 3.25 eV. Its luminescence isn't settled, since its levels aren't, so these numbers are only for information. The atoms then move, by 5.5 amu^½ Å in mass-weighted distance, and give 1.43 eV to phonons, so the emission peaks at 1.82 eV. Of that relaxation, 0.29 eV is the correction for the cell's size, mostly for the ions' polarisation beyond it. The motion and its forces are only those within the cell. By the forces that set off that motion, the phonons' mean energy is 49 meV, and so the Huang–Rhys factor is 29. That makes the band 0.62 eV wide at half its height in the cold, and 0.72 eV at 300 K. The two states' parabolas cross 0.58 eV up, which is the classical barrier to capture without light. Any error in HSE06's gap passes into these energies. This capture is at the level (0/−1), 1.91 eV above the valence-band top and 3.25 eV below the conduction-band bottom. That isn't among the levels above, since the state at a charge of 0 misses being stable by 0.25 eV where it comes nearest. In that state, with one unpaired electron and 64% of the atoms' spin on one N, it has 1 Nb at 1.98 Å and 2 Ba at 2.68 Å, where O had 1 Nb at 1.89 Å and 2 Ba at 2.63 to 2.67 Å.", "At a charge of +3 at least one starting structure didn't settle, or rearranged the whole cell, and is left out."]}, "run_times": {"this_property": ["Our DFT code, r²SCAN single point (30 atoms, 32 k-points): 15 s on 4 vCPUs (AMD EPYC).", "Our DFT code, HSE06 single point with band energies (30 atoms, 18 k-points, bands at 1 k-point): 1.8 min on 16 vCPUs (AMD EPYC).", "Our DFT code, r²SCAN single point with band energies (30 atoms, 50 k-points, bands at 4 k-points): 17 s on 4 vCPUs (AMD EPYC).", "Our DFT code, r²SCAN DFPT Γ-point phonons, permittivity and Born charges with their ground state (30 atoms, 32 k-points, further k-points of its own for the field's response): 1.8 min on 16 vCPUs (AMD EPYC).", "pydefect, finite-size charge corrections, 13 runs: 2 to 4 s each on 4 vCPUs, summing to 34 s.", "Its runs, timed or not, include those on the perfect crystal, and any on an element, but not those behind its hull of competing phases."]}}